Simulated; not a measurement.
{"property": "core-level binding energies and their shifts (XPS)", "surface": "Mo(110), with half a layer of O in threefold hollows (2×1)", "species": "WF6 (tungsten hexafluoride), adsorbed whole. Its W is bonded to 1 O of the surface; 2 of its F are each bonded to 1 Mo of the surface.", "structure_from": "r²SCAN+rVV10 in our DFT code relaxed it, after a search with a learned potential. It's the lowest structure found in which the adsorbate stays whole, and its reactions, which may lead lower, weren't searched for. In that functional it lies at -0.87 eV from the clean slab and the free adsorbate.", "series": ["Core levels after adsorption of compounds of W on Mo(110), with half a layer of O in threefold hollows (2×1), changing the ligands", "Core levels after adsorption of the compounds MF6 on Mo(110), with half a layer of O in threefold hollows (2×1), changing the central atom M", "Core levels after adsorption of WF6 on metals with adsorbed O, changing the metal, with its usual cover of O", "Core levels after adsorption of WF6 on the metals, nitrides and oxides that meet in selective deposition, changing the surface"], "slab": "The slab was cut from the bulk crystal, with 4 atomic layers. The lowest 2 are held at the bulk's places. Here its cell has 64 Mo, 8 O, W and 6 F in all, on 1.12 nm², which makes 0.89 of the added species per nm². The pattern of O is borrowed from W(110).", "definition": "A binding energy is the energy that takes one electron out of that atom's core shell, with the other electrons relaxed and the nuclei held, as in the main line of an X-ray photoelectron spectrum (XPS). It counts from the Fermi level. For a shift from a gas, the clean face's work function is added. A shift is this line less the other, so that a positive one is a higher binding energy. Its initial-state part is the change in the depth of the shell's Kohn–Sham level without a hole, and its final-state part is the rest, which is negative where the hole is better screened. Satellites, multiplets and vibrations are left out.", "method": "Plane-wave PAW DFT in VASP 6.6.1, in r²SCAN, RPBE and PBEsol, all on that one structure, with a cutoff of 450 eV, real-space projectors, Gaussian smearing of 0.15 eV, a Γ-centred 3×3 mesh, and the Coulomb kernel cut off across the vacuum. The PAW files are Mo_sv, O, W_sv_GW and F. Each energy is the difference of two self-consistent total energies, with and without the hole (ΔSCF). The hole is spherical and has no spin, and the rest of the core is frozen. The runs have no spin. The electron goes to the Fermi level. Our own classical correction, for a charge and its mirror image with the calculated dipole, takes out the repulsion of the hole's periodic images. Charges are Bader's, from critic2, and count the hole's own. They're only a rough guide to a shift, since a hole makes its atom's basin swell, and the border between two atoms of one element moves easily. So a species' gain of Bader electrons overstates what the hole draws from the slab, most of all where its atom is bonded to the surface. A bond here is a distance within about 0.4 Å of the sum of two covalent radii.", "scale": "The calculation gives only differences, so each functional is made to match one measured line of each element, which no shift depends on: W 4f7/2 at 31.4 eV from the Fermi level in tungsten (as given by the X-Ray Data Booklet); F 1s at 694.31 eV in HF gas (as given by Beach, 1985); Mo 3d5/2 at 227.9 eV from the Fermi level in molybdenum (as given by the X-Ray Data Booklet); O 1s at 539.9 eV in H2O gas (as given by Ozaki et al., 2016).", "known_errors": "Our lab check was on faces of metals, clean and with atoms or small molecules. r²SCAN missed 19 measured shifts of the substrate's own top atoms by 0.07 eV on average, or 20% of their mean size (RPBE by 0.06 eV and PBEsol by 0.06 eV), and by 0.1 at most, and had the right sign in 15 of the 15 of 0.2 eV or more. It missed 34 binding energies by 0.20 eV on average, or 0.05% (RPBE by 0.26 eV and PBEsol by 0.27 eV), and by 0.7 at most. In a change of those from one species or surface to another it missed by 0.29 eV, or 23% of the changes' mean size. That met our own marks. It had no case like this one, with such a species on this sort of substrate, so these values' errors may be larger. A transition metal's own line in a compound is less sure: r²SCAN missed 6 measured shifts of Ti, Cr, Fe and Co between gases by 0.45 eV on average, or 18% (HSE06 by 0.30 eV). The scale of W is set in a metallic crystal, and carries over to other materials less well. On such scales r²SCAN's binding energies of gases were off from measurements by -0.1 to +0.1 eV for Sn, -1.2 to -0.3 eV for Ti, -1.1 to -0.3 eV for Cr, +0.3 to +0.4 eV for Fe and +0.2 to +0.9 eV for Co (at most 0.3%), and no other element was tested. A distance between such a line and another element's has that error too, and shifts between like compounds should be surer. On the molecules by which we chose the PAW files, r²SCAN's shifts differed on average from those of all-electron PySCF, whose whole core relaxes, by 0.07 eV for W (1%; 4 molecules; 0.03 eV in the final-state part alone), 0.03 eV for F (3%; 8 molecules; 0.01 eV in the final-state part alone), 0.17 eV for Mo (3%; 4 molecules; 0.04 eV in the final-state part alone) and 0.03 eV for O (2%; 8 molecules; 0.05 eV in the final-state part alone). In tests on Al, Cu or Ru, a line moved by 0.02 eV on average and 0.07 at most with the holes twice as far apart, at the same coverage (6 holes, in PBEsol); by 0.01 eV on average and 0.02 at most with a finer k-mesh (6 holes, in PBEsol); by 0.04 eV on average and 0.14 at most with a cutoff of 600 eV and exact projectors (6 holes, in r²SCAN). At the top of a tall species the holes' distance moved one by 0.11 eV. No thicker slab of a metal was tested. No shift of a surface species from a free molecule was checked against measurements, and such a one also has the error of the face's vacuum level. The lines are for this coverage, and include the field of the species in the other cells. In three PBEsol tests outside metals, a quarter of the coverage moved a line by 0.14 to 0.37 eV, or 14 to 27% of the species' change to the vacuum level. A line also depends on its structure: bonds 0.02 Å shorter moved one molecule's Hf 4f by 0.22 eV.", "substrate": {"about": "Its own lines are of a hole in a supercell of 64 atoms of the bulk crystal, at the slab's calculated lattice. The scales' crystals have lattices of their own, so even a pure metal's line can differ a little from the one that sets its scale.", "binding_energy_eV": {"Mo 3d5/2": {"r²SCAN": 227.9, "RPBE": 227.9, "PBEsol": 227.9}}, "clean_face's_work_function_eV": {"r²SCAN": 5.09, "RPBE": 4.9, "PBEsol": 5.16}, "work_function_with_the_species_in_r²SCAN_eV": 5.78}, "lines": [{"line": "W 4f7/2", "atom": "W1", "which_is": "W in WF6, bonded to 6 F, and to O of the surface", "atoms_like_it_with_itself": 1, "bond_lengths_ang": {"F": [1.84, 1.84, 1.85, 1.87, 2.02, 2.08], "surface O": [1.97]}, "height_over_the_clean_face's_outermost_heavy_atom_ang": 2.0, "binding_energy_eV": {"r²SCAN": 35.05, "RPBE": 34.84, "PBEsol": 34.78}, "shifts": [{"from": "free WF6's W bonded to 6 F", "eV": {"r²SCAN": -5.72, "RPBE": -5.44, "PBEsol": -5.25}, "initial-state_part_in_r²SCAN_eV": -1.03, "final-state_part_in_r²SCAN_eV": -4.69}], "in_r²SCAN": {"bader_charge_without_and_with_the_hole_e": [3.28, 2.9], "species'_gain_of_bader_electrons_with_the_hole": 1.2, "correction_for_the_hole's_images_already_included_eV": -0.01}}, {"line": "F 1s", "atom": "F2", "which_is": "F in WF6, bonded to W, and to Mo of the surface", "atoms_like_it_with_itself": 2, "bond_lengths_ang": {"W": [2.08], "surface Mo": [2.17]}, "height_over_the_clean_face's_outermost_heavy_atom_ang": 1.0, "binding_energy_eV": {"r²SCAN": 684.4, "RPBE": 684.31, "PBEsol": 684.43}, "shifts": [{"from": "free WF6's F bonded to W", "eV": {"r²SCAN": -3.9, "RPBE": -3.92, "PBEsol": -3.75}, "initial-state_part_in_r²SCAN_eV": -1.17, "final-state_part_in_r²SCAN_eV": -2.73}], "in_r²SCAN": {"bader_charge_without_and_with_the_hole_e": [-0.69, -0.04], "species'_gain_of_bader_electrons_with_the_hole": 0.55, "range_of_the_like_atoms'_initial-state_shifts_from_this_one_eV": [0.0, 0.3], "correction_for_the_hole's_images_already_included_eV": 0.0}}, {"line": "F 1s", "atom": "F3", "which_is": "F in WF6, bonded to W", "atoms_like_it_with_itself": 4, "bond_lengths_ang": {"W": [1.87]}, "height_over_the_clean_face's_outermost_heavy_atom_ang": 2.2, "binding_energy_eV": {"r²SCAN": 684.32, "RPBE": 684.33, "PBEsol": 684.37}, "shifts": [{"from": "free WF6's F bonded to W", "eV": {"r²SCAN": -3.98, "RPBE": -3.9, "PBEsol": -3.81}, "initial-state_part_in_r²SCAN_eV": -1.26, "final-state_part_in_r²SCAN_eV": -2.72}], "in_r²SCAN": {"bader_charge_without_and_with_the_hole_e": [-0.59, 0.03], "species'_gain_of_bader_electrons_with_the_hole": 0.72, "range_of_the_like_atoms'_initial-state_shifts_from_this_one_eV": [-0.03, 0.28], "correction_for_the_hole's_images_already_included_eV": -0.02}}, {"line": "Mo 3d5/2", "atom": "Mo4", "which_is": "surface Mo bonded to O and 10 Mo, and to F of the species", "atoms_like_it_with_itself": 2, "bond_lengths_ang": {"O": [2.21], "Mo": "2.56 to 3.33", "species F": [2.17]}, "height_over_the_clean_face's_outermost_heavy_atom_ang": -1.1, "binding_energy_eV": {"r²SCAN": 228.11, "RPBE": 228.07, "PBEsol": 228.08}, "shifts": [{"from": "the substrate's own line", "eV": {"r²SCAN": 0.22, "RPBE": 0.18, "PBEsol": 0.19}, "initial-state_part_in_r²SCAN_eV": 0.38, "final-state_part_in_r²SCAN_eV": -0.16}], "in_r²SCAN": {"bader_charge_without_and_with_the_hole_e": [0.48, 0.06], "correction_for_the_hole's_images_already_included_eV": 0.0}}, {"line": "O 1s", "atom": "O5", "which_is": "surface O bonded to 3 Mo, and to W of the species", "atoms_like_it_with_itself": 1, "bond_lengths_ang": {"Mo": [2.12, 2.14, 2.21], "species W": [1.97]}, "height_over_the_clean_face's_outermost_heavy_atom_ang": 0.1, "binding_energy_eV": {"r²SCAN": 531.27, "RPBE": 531.27, "PBEsol": 531.5}, "in_r²SCAN": {"bader_charge_without_and_with_the_hole_e": [-1.17, -0.79], "correction_for_the_hole's_images_already_included_eV": 0.0}}], "agreement_of_the_functionals": {"shifts_whose_sign_they_agree_on": 4, "shifts_whose_sign_they_disagree_on": 0, "their_mean_span": "0.21 eV, or 6% of the shifts' mean size"}, "clean_face's_top_atoms'_binding_energies_in_r²SCAN_eV": ["O bonded to 3 Mo, 0.0 Å deep: 530.12", "Mo bonded to 2 O and 10 Mo, 1.1 Å deep: 228.29", "Mo bonded to O and 10 Mo, 1.2 Å deep: 228.05", "Mo bonded to 14 Mo, 3.4 Å deep: 228.01"], "structure": {"about": "In Å, with z along the outward normal. The atoms with lines are numbered, and the rest of the species and the slab's nearest atoms follow.", "cell_ang": [[10.891, 0.0, 0.0], [-3.63, 10.268, 0.0], [0.0, 0.0, 22.0]], "atoms": ["W1 0.00 0.00 0.00", "F2 -0.90 -1.59 -1.00", "F3 1.72 0.71 0.18", "Mo4 -0.85 -1.09 -3.11", "O5 0.65 -0.04 -1.86", "F -1.28 -0.56 1.21", "F 0.91 -1.45 0.68", "F -0.31 1.62 0.82", "F -1.59 0.71 -1.03", "Mo 1.17 1.55 -3.16", "Mo 2.07 -1.05 -3.11", "Mo -1.71 1.57 -3.09", "O -0.16 2.54 -2.01", "Mo -3.41 -1.10 -3.14", "Mo 0.13 -3.55 -3.18", "Mo -1.59 -2.31 -5.37", "O 1.54 -2.67 -2.01", "Mo 0.23 0.27 -5.30", "Mo -2.49 -3.67 -3.13", "Mo -2.48 0.27 -5.35", "Mo 1.12 -2.29 -5.31", "O -3.92 -2.72 -2.01", "O -4.81 -0.14 -2.01", "Mo -4.29 1.49 -3.12"]}, "run_times": ["the ground state of a slab in VASP, in PBEsol and then RPBE and then r²SCAN (79 atoms): 7,476 s on 16 vCPUs (AMD EPYC).", "a core hole of a slab in VASP, in PBEsol and then RPBE and then r²SCAN, 5 runs (79 atoms): 3,039 to 4,968 s each on 16 vCPUs (AMD EPYC, Intel Xeon)."]}